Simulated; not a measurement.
{"formula": "Pd4SiAs", "space_group": "Pnma", "property": "Bader charges", "method": {"name": "r²SCAN, with Bader's analysis of the density", "program": "our DFT code", "known_error": "In our tests on over 100 crystals, our DFT code's and VASP's mean charges of an element differed by 0.01 e in the median, and by about 0.3 e at most, in perchlorates, where our DFT code's match a calculation with all the electrons."}, "notes": ["Sites are numbered by element in the order of the structure's list, and are given only where an element's atoms differ by 0.05 e or more.", "A Bader charge is not an oxidation state: in a salt it's usually smaller, and in an alloy it also counts how the atoms share the space.", "Our own script averages the atoms' charges, and gives any maximum of the density on a bond between two like atoms of a non-metal or metalloid to those atoms.", "Electrons between the atoms, as in an electride, count as an atom's unless the density has a maximum there."], "values": {"mean_charges_e": {"Pd": -0.22, "Si": 0.83, "As": 0.05}, "charges_of_unlike_sites_e": {"Pd1": -0.33, "Pd2": -0.05, "Pd3": -0.25, "Pd4": -0.25}, "mean_basin_volumes_Å3": {"Pd": 15.9, "Si": 10.1, "As": 15.8}}, "structure": {"cell": {"a": 6.52, "b": 3.522, "c": 15.562}, "sites": [["Pd", "4c", 0.0077, 0.25, 0.0692], ["Pd", "4c", 0.0711, 0.25, 0.7897], ["Pd", "4c", 0.106, 0.25, 0.3467], ["Pd", "4c", 0.1373, 0.25, 0.5434], ["Si", "4c", 0.2539, 0.25, 0.9414], ["As", "4c", 0.2392, 0.25, 0.1931]], "relaxed_in": "r²SCAN", "starting_structure": "a calculated one from the Alexandria database"}, "ground_state": {"method": "r²SCAN", "program": "our DFT code", "energy_above_hull_meV_per_atom": 0, "magnetic_order": "none"}, "run_times": {"this_property": ["Our DFT code, r²SCAN single point with Bader charges (24 atoms, 288 k-points): 88 s on 16 vCPUs (Intel Xeon)."]}}